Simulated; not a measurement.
{"formula": "Hf6AlSn", "space_group": "P4/mmm", "property": "relaxed structure and formation energy", "method": {"name": "r²SCAN", "program": "dft", "known_error": "On alloys and other crystals with few anions or none in our tests, it missed measured formation enthalpies by 0.05 eV per atom and volumes by 1.5% on average. Its competing phases and elements may have used any of our builds. Put on one zero, their energies agreed within 0.13 meV per atom in nine of ten, but about one magnetic run in fifty ended in another state."}, "notes": ["A learned potential took the relaxation's first steps, and DFT finished it. No distortion of lower symmetry was looked for, except any that an order of spins or orbitals brings, so the crystal may be unstable against one.", "The values with spin–orbit coupling rest on a further run, with no atom moved. All the others leave it out.", "The hull is built from a list of measured and predicted phases of these elements, in the same method. Most of those were relaxed by a learned potential and then loosely by DFT, which in a few left the potential's cell as it was.", "In our tests the cohesive energies of 22 transition metals missed by 0.4 eV per atom on average, and a compound carries its elements' errors in proportion.", "The states at the Fermi level are averaged over about 0.1 eV.", "A label such as Hf1 counts that element's sites, in the structure's order.", "The formation energy is relative to hcp Hf, fcc Al and grey Sn.", "Our list of phases has no other structure of this formula, so none was compared.", "r²SCAN puts grey tin, the reference for Sn, about 0.1 eV per atom too far below white tin, the metal (against the real difference in Mehl et al., arXiv:2010.07168). So a metal's formation energy can be about 0.1 eV too high for each Sn atom, as our fit to measured intermetallics also finds, with a wide scatter. That changes its energy above the hull only where elemental Sn is a competing phase."], "values": {"formation_energy_eV_per_atom": -0.25, "energy_above_hull_meV_per_atom": 38, "cohesive_energy_eV_per_atom": 5.88, "band_gap_eV": 0.0, "states_at_fermi_level_per_eV_per_atom": 0.75, "unenhanced_sommerfeld_coefficient_mJ_per_K2_per_mol_of_atoms": 1.78, "density_g_per_cm3": 12.12, "volume_Å3_per_atom": 20.84, "magnetic_order": "none", "formation_energy_with_spin_orbit_eV_per_atom": -0.248, "band_gap_with_spin_orbit_eV": 0.0, "states_at_fermi_level_with_spin_orbit_per_eV_per_atom": 0.8, "dimensions_of_bonding": 3, "is_polar": false, "nearest_neighbours_Å": {"Hf–Al": 3.05, "Hf–Hf": 3.05, "Hf–Sn": 3.07}, "neighbours": {"Hf1": "8 Hf at 3.05 Å and 4 Al at 3.07 Å [cuboctahedron]", "Hf2": "4 Sn at 3.07 Å and 8 Hf at 3.15 Å [cuboctahedron]", "Hf3": "8 Hf (2 at 3.05, 4 at 3.07 and 2 at 3.15 Å), 2 Al at 3.05 Å and 2 Sn at 3.15 Å [cuboctahedron]", "Al": "12 Hf (8 at 3.05 and 4 at 3.07 Å) [cuboctahedron]", "Sn": "12 Hf (4 at 3.07 and 8 at 3.15 Å) [cuboctahedron]"}, "lowest_mixture_of_other_formulas": [{"formula": "Hf5AlSn2", "space_group": "I4/mcm", "share_of_atoms": 0.5, "formation_energy_eV_per_atom": -0.446, "structure_is_from": "our own calculations"}, {"formula": "Hf", "share_of_atoms": 0.354}, {"formula": "Hf4Al3", "space_group": "P6/mmm", "share_of_atoms": 0.146, "formation_energy_eV_per_atom": -0.446, "structure_is_from": "the Materials Project"}], "energy_above_that_mixture_meV_per_atom": 38}, "structure": {"cell": {"a": 4.344, "c": 8.837}, "sites": [["Hf", "1a", 0, 0, 0], ["Hf", "1b", 0, 0, 0.5], ["Hf", "4i", 0, 0.5, 0.242], ["Al", "1c", 0.5, 0.5, 0], ["Sn", "1d", 0.5, 0.5, 0.5]], "relaxed_in": "r²SCAN", "before_relaxation": {"source": "a calculated one from the Alexandria database", "space_group": "P4/mmm", "cell": {"a": 4.34, "c": 8.926}, "sites": [["Hf", "1a", 0, 0, 0], ["Hf", "1b", 0, 0, 0.5], ["Hf", "4i", 0, 0.5, 0.2404], ["Al", "1c", 0.5, 0.5, 0], ["Sn", "1d", 0.5, 0.5, 0.5]]}}, "notes_on_the_results": {"notes": ["No lower state came from starting with parallel or opposed spins."]}, "run_times": {"relaxation_and_ground_state": ["The learned potential PET-MAD, first guess at the structure, which DFT may not use (8 atoms): 13 s on 4 vCPUs (AMD EPYC).", "r²SCAN single point, 17 runs: from 8 s (8 atoms, 192 k-points, light settings) to 31 s (16 atoms, 98 k-points, spin-polarised, light settings) on 4 vCPUs (AMD EPYC), summing to 5.2 min.", "r²SCAN relaxation (8 atoms, 216 k-points, 6 steps): 23 s on 4 vCPUs (AMD EPYC).", "r²SCAN relaxation (8 atoms, 512 k-points, 5 steps): 13 s on 16 vCPUs (AMD EPYC).", "r²SCAN single point with band energies (8 atoms, 294 k-points, bands at 144 k-points): 13 s on 16 vCPUs (AMD EPYC).", "r²SCAN single point with density of states (8 atoms, 128 k-points, 1,024-point k-mesh for the density of states): 17 s on 4 vCPUs (AMD EPYC).", "r²SCAN+SOC single point with density of states (8 atoms, 128 k-points, 1,024-point k-mesh for the density of states): 29 s on 16 vCPUs (AMD EPYC).", "Together these used 39 vCPU-minutes."]}}